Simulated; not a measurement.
{"formula": "Ba2Au3In4Bi", "space_group": "P-4m2", "property": "Bader charges", "method": {"name": "r²SCAN, with Bader's analysis of the density", "program": "our DFT code", "known_error": "In our tests on over 100 crystals, our DFT code's and VASP's mean charges of an element differed by 0.01 e in the median, and by about 0.3 e at most, in perchlorates, where our DFT code's match a calculation with all the electrons."}, "notes": ["Sites are numbered by element in the order of the structure's list, and are given only where an element's atoms differ by 0.05 e or more.", "A Bader charge is not an oxidation state: in a salt it's usually smaller, and in an alloy it also counts how the atoms share the space.", "Our own script averages the atoms' charges, and gives any maximum of the density on a bond between two like atoms of a non-metal or metalloid to those atoms.", "Electrons between the atoms, as in an electride, count as an atom's unless the density has a maximum there.", "The values leave out spin–orbit coupling."], "values": {"mean_charges_e": {"Ba": 1.31, "Au": -1.11, "In": 0.27, "Bi": -0.38}, "charges_of_unlike_sites_e": {"Au1": -0.95, "Au2": -1.18, "In1": 0.33, "In2": 0.35, "In3": 0.2}, "mean_basin_volumes_Å3": {"Ba": 28.4, "Au": 30.7, "In": 24.2, "Bi": 32.5}}, "structure": {"cell": {"a": 4.887, "c": 11.651}, "sites": [["Ba", "2g", 0, 0.5, 0.2543], ["Au", "1a", 0, 0, 0], ["Au", "2g", 0, 0.5, 0.6211], ["In", "1c", 0.5, 0.5, 0.5], ["In", "1d", 0, 0, 0.5], ["In", "2g", 0, 0.5, 0.8552], ["Bi", "1b", 0.5, 0.5, 0]], "relaxed_in": "r²SCAN", "starting_structure": "a calculated one from the Alexandria database"}, "ground_state": {"method": "r²SCAN", "program": "our DFT code", "energy_above_hull_meV_per_atom": 58, "magnetic_order": "none"}, "run_times": {"this_property": ["Our DFT code, r²SCAN single point with Bader charges (10 atoms, 294 k-points): 36 s on 4 vCPUs (AMD EPYC)."]}}